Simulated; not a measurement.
{"formula": "La6NiSb2", "space_group": "P-62m", "property": "Bader charges", "method": {"name": "r²SCAN+rVV10, with Bader's analysis of the density", "program": "our DFT code", "known_error": "In our tests on over 100 crystals, our DFT code's and VASP's mean charges of an element differed by 0.01 e in the median, and by about 0.3 e at most, in perchlorates, where our DFT code's match a calculation with all the electrons."}, "notes": ["Sites are numbered by element in the order of the structure's list, and are given only where an element's atoms differ by 0.05 e or more.", "A range is over the atoms of one site, which the magnetic order or its distortion makes unlike.", "A Bader charge is not an oxidation state: in a salt it's usually smaller, and in an alloy it also counts how the atoms share the space.", "Our own script averages the atoms' charges, and gives any maximum of the density on a bond between two like atoms of a non-metal or metalloid to those atoms.", "Electrons between the atoms, as in an electride, count as an atom's unless the density has a maximum there.", "The values leave out spin–orbit coupling.", "The remaining notes are on the crystal's structure and ground state.", "r²SCAN+rVV10 can give a metal moments that are too large, or that the real one lacks, and can choose the wrong order."], "caution": "The crystal's structure or ground state is in some doubt; see the notes after the results.", "structure": {"cell": {"a": 8.695, "c": 4.217}, "sites": [["La", "3f", 0.4169, 0, 0], ["La", "3g", 0.7658, 0, 0.5], ["Ni", "1a", 0, 0, 0], ["Sb", "2d", "1/3", "2/3", 0.5]], "relaxed_in": "r²SCAN+rVV10", "starting_structure": "a calculated one from the Alexandria database"}, "values": {"mean_charges_e": {"La": 0.88, "Ni": -1.73, "Sb": -1.78}, "charges_of_unlike_sites_e": {"La1": 0.99, "La2": {"from": 0.75, "to": 0.82}}, "mean_basin_volumes_Å3": {"La": 28.4, "Ni": 26.8, "Sb": 39.5}}, "ground_state": {"method": "r²SCAN+rVV10", "program": "our DFT code", "energy_above_hull_meV_per_atom": 38, "magnetic_order": "ferrimagnetic", "kind_of_order_is_decided_in_this_method": false}, "notes_on_the_results": {"notes": ["The remaining notes are on the crystal's structure and ground state.", "The magnetic order is undecided, since the lowest states are too close to rank with confidence.", "In its magnetic order, a distortion strains the crystal by up to 0.4% and shifts atoms by up to 0.03 Å, which is averaged out in the structure that is given."]}, "run_times": {"this_property": ["Our DFT code, r²SCAN+rVV10 single point with Bader charges, 2 runs (9 atoms, 360 k-points, spin-polarised): 2.0 to 5.3 min each on 16 vCPUs (AMD EPYC)."]}}